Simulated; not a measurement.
{"material": "anatase TiO₂ with 5 Zr for Ti in 8 formula units, with its cations in a quasi-random order, stress-free", "wanted": "its permittivity, soft modes and gap, as a capacitor's dielectric", "series": ["anatase TiO₂ with n times 1 Zr for Ti, with its cations in a quasi-random order, stress-free: the share changes", "anatase TiO₂ with 5 M for Ti in 8 formula units, with its cations in a quasi-random order, stress-free: M changes"], "method": "Plane-wave PAW DFT in VASP 6.6.1 (a patched build, r10), at 0 K and without spin, in a neutral periodic cell, Ti₃Zr₅O₁₆. It has a cutoff of 600 eV, mostly the GW potentials, a correction for Pulay stress, and 8 k-points, moved a quarter of a step off Γ. Its cations' order is the one in that cell whose pair correlations are nearest to a random alloy's. The learned potential PET-MAD searched for distortions from 34 shaken starts, and PBEsol relaxed its lowest minimum. Each functional relaxed the atoms and the lattice itself, and went on downhill wherever a vibration at Γ was unstable, alone or with a strain, whose stiffness was taken from the learned potential. So only distortions with this cell's period were tried. Force constants are by central differences: along all 69 directions in PBEsol, and along the soft and polar ones (14 in r²SCAN+rVV10 and 15 in the LDA) in the others, with PBEsol's between the rest. Optical permittivities and Born charges are by perturbation theory, which VASP doesn't have for meta-GGAs. So each permittivity that is labelled r²SCAN+rVV10 has that functional's structure and forces, but PBEsol's optical part and Born charges on that structure. For fields of 1 MV/cm, the atoms are relaxed at fixed strain under the field's forces on their zero-field Born charges, with the symmetry that the field leaves. Gaps are on a finer mesh through Γ. A hybrid's is for the r²SCAN+rVV10 structure, as PBEsol's gap there plus the hybrid's change from it on a coarse mesh. The dielectric-dependent hybrid is PBE0 with its share of exact exchange set to 1 over PBEsol's mean optical permittivity there.", "definitions": "Permittivities are relative and at fixed strain, for one domain with classical ions at 0 K, and have no part from moving walls, hopping defects or carriers. a, b and c are the conventional axes of the ideal anatase structure, as this cell deforms them. Where it shears them, values along a, b and c are along the three perpendicular directions that lie nearest to them. A mean is a third of the trace. A numerical range is for every force constant being 0.1 eV/Å² stiffer or softer, and a permittivity is given as over a value where a direction that carries a dipole is too flat to resolve. The permittivity between two fields is the change in electric displacement over the change in field, each applied to the relaxed cell. An axis's soft mode is the lowest transverse vibration that gives at least a tenth of the ions' permittivity along it, or else the one that gives most. Where several give about a tenth, a slight change in the forces can change which that is. A negative frequency is an imaginary one. A polar distortion is one that allows a polarisation which the ions on their ideal sites wouldn't, and may be only a dopant's off-centring. Shifts are from the nearest ideal sites, less the anions' mean shift. Their polarisation has no part from the electrons, and includes that of the atoms that move around a dopant or vacancy, which isn't ferroelectricity. Space groups hold within 0.012 Å, and coordinations are Hoppe's effective ones. A cell's framework is the bonds of the cations on Ti's sites, up to 1.3 times each one's mean length. The cell counts as its phase while it keeps most of the ideal framework's bonds, gains few others, and keeps roughly its shape, so it may be tilted, distorted, or rebuilt around a dopant.", "known_errors": ["Against measurements, where the first method is judged by marks that were set beforehand. In these checks alone, a cell with any polar distortion counts as having a 1/ε of 0, since none of the measured crystals is ferroelectric.", "1/ε of rutile, anatase, SnO₂ and GeO₂ at room temperature, in r²SCAN+rVV10, PBEsol and the LDA: 7 values are off by a mean 27%, 31% and 21%, or with signs −23%, −31% and −19% (mark 20%). That misses.", "1/ε of rutile, titanates and BaZrO₃ under 50 K, in r²SCAN+rVV10, PBEsol and the LDA: 6 values are off by a mean 32%, 49% and 31%, or with signs −27%, −49% and −2.7% (mark 20%). That misses.", "1/ε between undoped oxides or their axes, in r²SCAN+rVV10, PBEsol and the LDA: 20 changes are off by 23%, 24% and 26% of their mean size (mark 50%); the sign is right in 20, 20 and 20 of 20 (mark 80%). That passes. Scored again afterwards, with each polar cell's own permittivity: 20 changes are off by 24%, 26% and 26% of their mean size; the sign is right in 20, 19 and 20 of 20.", "1/ε with doping or alloying, in rutile, perovskites and MgO, where Al in rutile has only a sign, in r²SCAN+rVV10, PBEsol and the LDA: 7 changes are off by 132%, 122% and 136% of their mean size (mark 50%); the sign is right in 8, 5 and 7 of 10 (mark 80%). That misses. Scored again afterwards, with each polar cell's own permittivity: 7 changes are off by 62%, 72% and 63% of their mean size; the sign is right in 8, 6 and 7 of 10.", "SrTiO₃'s permittivity between ±1 MV/cm at room temperature, from a fit that is probably extrapolated, and which of two directions in rutile a field lowers more, in r²SCAN+rVV10, PBEsol and the LDA: 1 value is off by 39%, 54% and 17%, or with signs 39%, 54% and 17% (mark 30%); the sign is right in 1, 1 and 1 of 1 (mark 100%). That misses.", "Undoped oxides' soft modes at room temperature, in r²SCAN+rVV10, PBEsol and the LDA: 11 values are off by a mean 17%, 27% and 15%, or with signs −14%, −27% and −9% (mark 15%). That misses.", "Undoped oxides' lattice constants at room temperature, in r²SCAN+rVV10, PBEsol and the LDA: 12 values are off by a mean 0.2%, 0.3% and 1.2%, or with signs −0.2%, −0.3% and −1.2% (mark 0.5%). That passes.", "Undoped oxides' optical permittivity, which for the first method is PBEsol's on its structure, in r²SCAN+rVV10, PBEsol and the LDA: 7 values are off by a mean 15%, 16% and 15%, or with signs 15%, 16% and 15% (mark 10%). That misses.", "Undoped oxides' gaps, mostly optical ones, in HSE06, the dielectric-dependent hybrid, r²SCAN+rVV10, PBEsol and the LDA: 18 values are off by a mean 8%, 6%, 29%, 42% and 40%, or with signs −2.6%, 3.0%, −29%, −42% and −40% (mark 10%); 11 changes are off by 38%, 20%, 38%, 48% and 43% of their mean size (mark 50%); the sign is right in 10, 11, 10, 9 and 10 of 11 (mark 80%). That passes.", "A ferroelectric cell's permittivity is that of one frozen domain. So a dopant or strain that makes it more polar can lower it here, and yet raise it at room temperature, by bringing the Curie point nearer. No such permittivity has a check against measurements.", "A finer k-mesh moved a soft mode's force constant by up to 0.1 eV/Å² in rutile, anatase and SrTiO₃, which is about 3% of a permittivity of 100, and 30% of one of 1,000. Equivalent axes can differ by as much. Four cases were repeated whole on finer meshes, which moved their gaps by under 1%.", "In the first 63 repeats in Quantum ESPRESSO, with other potentials, PBEsol's 1/ε differed by a median 3%. Soft crystals differed more: KTaO₃'s permittivity was about 330 here and 2,500 there, and BaO's 109 and 75.", "A doped cell is one arrangement, and not an average over them. So the arrangement, and the cell's shape, can decide the sign of a change, and of a trend with the share.", "The learned potential slightly favours polar forms. Of the first 135 cells that were searched again from another seed, two ended lower, by 1 and 4 meV per formula unit. "], "static_permittivity_along_a_b_c": {"r²SCAN+rVV10": [27.3, 27.3, 18.4], "PBEsol": [28.5, 28.5, 19.0], "LDA": [25.4, 25.4, 17.8]}, "mean_static_permittivity": {"r²SCAN+rVV10": 24.4, "PBEsol": 25.3, "LDA": 22.8}, "principal_static_permittivities": {"r²SCAN+rVV10": [18.4, 26.7, 28.0], "PBEsol": [19.0, 27.9, 29.1], "LDA": [17.8, 25.0, 25.8]}, "optical_permittivity_along_a_b_c": {"PBEsol on the r²SCAN+rVV10 structure": [5.34, 5.34, 4.93], "PBEsol": [5.33, 5.33, 4.93], "LDA": [5.33, 5.33, 4.93]}, "along b (the most polarisable axis in PBEsol)": {"static_permittivity's_numerical_range": {"r²SCAN+rVV10": [27.1, 27.6], "PBEsol": [28.2, 28.8], "LDA": [25.2, 25.8]}, "permittivity_between_fields_of_±1_MV_per_cm": {"r²SCAN+rVV10": 27.3, "PBEsol": 28.5, "LDA": 25.4}, "polarisation_gained_in_each_field_uC_per_cm2": {"r²SCAN+rVV10": [2.33, 2.33], "PBEsol": [2.44, 2.43], "LDA": [2.17, 2.15]}, "energy_stored_in_each_field_J_per_cm3": {"r²SCAN+rVV10": [1.16, 1.16], "PBEsol": [1.22, 1.21], "LDA": [1.09, 1.07]}}, "soft_mode_along_a_b_c_per_cm": {"r²SCAN+rVV10": [256, 256, 307], "PBEsol": [249, 249, 300], "LDA": [253, 253, 319]}, "its_share_of_the_ions'_permittivity": {"r²SCAN+rVV10": [0.24, 0.24, 0.42], "PBEsol": [0.23, 0.23, 0.42], "LDA": [0.21, 0.21, 0.39]}, "the_cell's_lowest_and_highest_optical_vibration_per_cm": {"PBEsol": [45, 818]}, "gap_eV": {"r²SCAN+rVV10": 3.26, "PBEsol": 2.83, "LDA": 2.83, "HSE06": 4.44, "dielectric-dependent hybrid": 4.63}, "dielectric-dependent_hybrid's_share_of_exact_exchange": 0.192, "space_group": {"r²SCAN+rVV10": "P2, barely polar", "PBEsol": "P2, barely polar", "LDA": "P2, barely polar"}, "a_b_c_A": {"r²SCAN+rVV10": [3.916, 3.916, 10.291], "PBEsol": [3.907, 3.907, 10.299], "LDA": [3.881, 3.881, 10.225]}, "angles_deg": {"r²SCAN+rVV10": [89.7, 89.7, 90.1], "PBEsol": [89.7, 89.7, 90.1], "LDA": [89.6, 89.6, 90.1]}, "volume_per_formula_unit_A3": {"r²SCAN+rVV10": 39.46, "PBEsol": 39.31, "LDA": 38.49}, "mean_polar_shift_of_Ti_along_a_b_c_A": {"r²SCAN+rVV10": [-0.004, 0.004, 0.0], "PBEsol": [-0.004, 0.004, 0.0], "LDA": [-0.005, 0.005, 0.0]}, "polarisation_of_the_ions'_shifts_by_formal_charges_uC_per_cm2": {"r²SCAN+rVV10": 0.1, "PBEsol": 0.1, "LDA": 0.1}, "what_explains_them_in_r²SCAN+rVV10": {"by_element": {"Ti": {"mean_bond_A": 1.967, "shortest_bond_A": 1.927, "coordination": 5.9, "largest_shift_A": 0.06, "mean_PBEsol_born_charge_along_a_b_c_e": [5.95, 5.95, 5.17]}, "Zr": {"mean_bond_A": 2.079, "shortest_bond_A": 2.028, "coordination": 5.9, "largest_shift_A": 0.07, "mean_PBEsol_born_charge_along_a_b_c_e": [5.82, 5.82, 5.3]}, "O": {"largest_shift_A": 0.17, "mean_PBEsol_born_charge_along_a_b_c_e": [-2.93, -2.93, -2.63]}}, "framework's_bonds": {"ideal": 48, "lost": 0, "new": 0}, "valence_edge": {"over_the_mean_potential_at_the_oxygen_cores_eV": 121.94, "elements'_shares": {"O": 0.98}}, "conduction_edge": {"over_the_mean_potential_at_the_oxygen_cores_eV": 125.2, "elements'_shares": {"Ti": 0.79, "Zr": 0.18}}}, "changes": {"from": "anatase TiO₂, stress-free", "1000 over the mean static permittivity": {"r²SCAN+rVV10": 20.0, "PBEsol": 20.2, "LDA": 21.4, "methods_agree_on_the_sign": "yes"}, "the permittivity between fields of ±1 MV/cm along the most polarisable axis": {"r²SCAN+rVV10": -30.0, "PBEsol": -34.1, "LDA": -27.7, "methods_agree_on_the_sign": "yes"}, "the gap, in eV": {"r²SCAN+rVV10": 0.71, "PBEsol": 0.69, "LDA": 0.72, "HSE06": 0.75, "dielectric-dependent hybrid": 1.13, "methods_agree_on_the_sign": "yes"}}, "r²SCAN+rVV10_structure": {"cell_A": [[3.913, 3.912, 0.023], [3.919, -3.92, -0.001], [-0.029, -0.027, -10.291]], "fractional_positions": {"Ti": "0.0021 0.5009 0.5059; 0.2500 0.7450 0.7500; 0.4979 0.5009 0.9941", "Zr": "0.4963 0.9950 0.5063; 0.2500 0.2579 0.2500; 0.0037 0.9950 0.9937; 0.7500 0.2571 0.7500; 0.7500 0.7478 0.2500", "O": "0.0035 0.5055 0.3079; 0.0088 0.5087 0.7038; 0.0086 0.9910 0.7897; 0.4999 0.0021 0.3014; 0.2597 0.2576 0.0383; 0.2403 0.2576 0.4617; 0.4914 0.9910 0.7103; 0.0001 0.0021 0.1986; 0.2430 0.7377 0.5520; 0.2570 0.7377 0.9480; 0.4912 0.5087 0.7962; 0.7569 0.2588 0.5456; 0.7435 0.7388 0.0384; 0.7565 0.7388 0.4616; 0.7431 0.2588 0.9544; 0.4965 0.5055 0.1921"}}, "run_times": ["a search with the learned potential PET-MAD (24 atoms): 145 s on 16 vCPUs (AMD EPYC).", "PBEsol relaxation in VASP, 2 runs (24 atoms): 244 to 597 s each on 16 vCPUs (AMD EPYC).", "PBEsol forces on displaced atoms in VASP, 3 runs (24 atoms): 1,283 to 1,757 s each on 16 vCPUs (AMD EPYC).", "r²SCAN+rVV10 relaxation in VASP (24 atoms): 803 s on 16 vCPUs (AMD EPYC).", "PBEsol permittivity and Born charges by perturbation theory in VASP, 2 runs (24 atoms): 751 to 792 s each on 16 vCPUs (AMD EPYC, Intel Xeon).", "r²SCAN+rVV10 forces on displaced atoms in VASP, 4 runs (24 atoms): 532 to 1,046 s each on 16 vCPUs (AMD EPYC, Intel Xeon).", "r²SCAN+rVV10 relaxation under constant forces in VASP, 2 runs (24 atoms): 532 to 626 s each on 16 vCPUs (AMD EPYC).", "r²SCAN+rVV10 levels on a fine mesh in VASP (24 atoms): 534 s on 16 vCPUs (AMD EPYC).", "PBEsol relaxation under constant forces in VASP, 2 runs (24 atoms): 189 to 198 s each on 16 vCPUs (AMD EPYC).", "PBEsol levels on a fine mesh in VASP, 2 runs (24 atoms): 233 to 301 s each on 16 vCPUs (AMD EPYC, Intel Xeon).", "LDA relaxation in VASP (24 atoms): 285 s on 16 vCPUs (AMD EPYC).", "LDA forces on displaced atoms in VASP, 2 runs (24 atoms): 114 to 873 s each on 16 vCPUs (AMD EPYC, Intel Xeon).", "LDA permittivity and Born charges by perturbation theory in VASP (24 atoms): 622 s on 16 vCPUs (AMD EPYC).", "LDA relaxation under constant forces in VASP, 2 runs (24 atoms): 207 to 256 s each on 16 vCPUs (AMD EPYC).", "LDA levels on a fine mesh in VASP (24 atoms): 354 s on 16 vCPUs (AMD EPYC).", "HSE06 single point in VASP (24 atoms): 1,488 s on 32 vCPUs (AMD EPYC).", "dielectric-dependent hybrid single point in VASP (24 atoms): 603 s on 32 vCPUs (AMD EPYC)."]}